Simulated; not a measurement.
{"formula": "Pr3PtI3", "space_group": "I4_132", "property": "electric field gradients and quadrupole couplings", "method": {"name": "r²SCAN+rVV10", "program": "our DFT code", "known_error": "In our tests on 74 crystals, 83 quadrupole couplings of various elements lay typically 10% from the measured ones, and within 25% four times in five, though small ones can be far off."}, "notes": ["The gradients are for atoms at rest. Vzz is the tensor's principal value of largest size. A coupling is the size of eQVzz/h, for the isotope's tabulated quadrupole moment Q (Stone, IAEA, INDC(NDS)-0833, 2021).", "Spin–orbit coupling is left out, which can move the gradients at and beside Pt and I. In our tests it moved some heavy elements' by next to nothing, and Bi's in Bi₂Se₃ by over half.", "In our tests on five metals of lanthanides with 4f in the core, each relaxed in both codes, our DFT code's and VASP's gradients at atoms other than the lanthanide and Pt differed by up to a quarter, and small ones and their asymmetries by more.", "Any hyperfine field from the 4f moments of Pr is left out.", "The remaining notes are on the crystal's structure and ground state.", "Pr is calculated as trivalent, with its 4f electrons held in the core, so their moment and levels are left out. Its PAW file is pslibrary's, regenerated with an added f projector that was set by agreement with VASP.", "The ground state's values with spin–orbit coupling are our DFT code's without it, plus the changes that VASP finds in r²SCAN, since our DFT code can't add it with our PAW files that hold 4f electrons in the core."], "caution": "Some of these results are doubtful; see the notes after them.", "structure": {"cell": {"a": 12.504}, "sites": [["Pr", "24g", 0.125, 0.1063, 0.3563], ["Pt", "8a", 0.125, 0.125, 0.125], ["I", "24h", 0.125, 0.3859, 0.8641]], "relaxed_in": "r²SCAN+rVV10", "starting_structure": "a calculated one from the Materials Project"}, "values": {"sites": {"Pr": {"Vzz_1e21_V_per_m2": null}, "Pt": {"Vzz_1e21_V_per_m2": null}, "I": {"Vzz_1e21_V_per_m2": 7.03, "asymmetry": 0.49, "Vzz_axis": "towards a neighbouring Pr", "isotope": "127I", "quadrupole_coupling_size_MHz": 117, "highest_NQR_line_MHz": 33.7}}}, "ground_state": {"method": "r²SCAN+rVV10", "program": "our DFT code", "energy_above_hull_meV_per_atom": 0, "magnetic_order_without_4f_moments": "none"}, "notes_on_the_results": {"notes": ["In 10²¹ V/m², Vzz comes out as +4.94 (asymmetry 0.82) at Pr. That isn't given as a value, since the 4f electrons are frozen as a round shell, which leaves out their own gradient.", "In 10²¹ V/m², Vzz comes out as −1.93 (asymmetry 0.60) at Pt. That isn't given as a value, since it's what is left of large parts that cancel, on which our codes have disagreed.", "By Löwdin's projections, I's p orbital along the axis of Vzz holds 1.75 electrons, and the two across it 1.79 each on average. These counts move charge from anions to cations, so they compare only between sites with like neighbours, and to about 0.03 electron. In our tests an imbalance of under 0.2 electron followed the gradient poorly.", "Where the asymmetry is near 1, Vzz's sign and axis say little.", "The remaining notes are on the crystal's structure and ground state.", "The crystal's relaxation began in space group I4_122 with 28 atoms in the primitive cell, and ended within 0.03 Å of the higher symmetry of space group I4_132."]}, "run_times": {"this_property": ["Our DFT code, r²SCAN+rVV10 single point with electric field gradients, 2 runs (28 atoms): 52 s (4×4×4 k-mesh) and 70 s (96 k-points) on 16 vCPUs (AMD EPYC).", "Our DFT code, r²SCAN+rVV10 single point (28 atoms, 96 k-points): 1.7 min on 16 vCPUs (AMD EPYC).", "Together these used 60 vCPU-minutes."]}}